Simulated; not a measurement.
{"formula": "SrIrGa2", "space_group": "Cmcm", "property": "Bader charges", "method": {"name": "r²SCAN, with Bader's analysis of the density", "program": "our DFT code", "known_error": "In our tests on over 100 crystals, our DFT code's and VASP's mean charges of an element differed by 0.01 e in the median, and by about 0.3 e at most, in perchlorates, where our DFT code's match a calculation with all the electrons."}, "notes": ["A Bader charge is not an oxidation state: in a salt it's usually smaller, and in an alloy it also counts how the atoms share the space.", "Our own script averages the atoms' charges, and gives any maximum of the density on a bond between two like atoms of a non-metal or metalloid to those atoms.", "Electrons between the atoms, as in an electride, count as an atom's unless the density has a maximum there.", "The values leave out spin–orbit coupling."], "structure": {"cell": {"a": 4.164, "b": 11.314, "c": 7.286}, "sites": [["Sr", "4c", 0, 0.0551, 0.25], ["Ir", "4c", 0, 0.7836, 0.25], ["Ga", "8f", 0, 0.3257, 0.0575]], "relaxed_in": "r²SCAN", "starting_structure": "a calculated one from the Alexandria database"}, "values": {"mean_charges_e": {"Sr": 1.37, "Ir": -1.58, "Ga": 0.1}, "mean_basin_volumes_Å3": {"Sr": 19.6, "Ir": 26.5, "Ga": 19.9}}, "ground_state": {"method": "r²SCAN", "program": "our DFT code", "energy_above_hull_meV_per_atom": 28, "magnetic_order": "none"}, "run_times": {"this_property": ["Our DFT code, r²SCAN single point with Bader charges (8 atoms, 540 k-points): 21 s on 4 vCPUs (AMD EPYC)."]}}